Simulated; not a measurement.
{"material": "amorphous MgAl₂O₄", "defect": "electrons trapped by the film itself, singly and as a closed-shell pair", "method": "These results are calculated by density functional theory, in the hybrid HSE06 unless a key names another functional. The film is modelled by 6 periodic cells, with no surface, which were chosen from 8 for a low energy and a wide gap. First the learned potential PET-MAD-S 1.6 quenched them from the melt at about 60 K/ps, with springs to keep hot anions from pairing. r²SCAN then aged each by keeping whichever of over 100 local disturbances lowered it, and r²SCAN+rVV10 relaxed it to zero stress. Plain r²SCAN then relaxed its atoms once more. Each site is one cell, with the deepest trap that was found in it at each charge. A pair can lie elsewhere than a single carrier, or switch several bonds, so U needn't be one trap's. Our plane-wave PAW DFT code relaxed each charge at fixed volume and spin, first in r²SCAN (500 eV) from distorted starts and from the neighbouring charges' structures, and then in HSE06 (450 eV) from the best of those, at the k-point (¼, ¼, ¼), with Γ too for the band edges. Spin–orbit coupling and zero-point motion are left out. Charged cells have Kumagai and Oba's correction, and vertical levels that of Gake et al., both in our own code, with the film's dielectric constants from perturbation theory in r²SCAN, at Γ in one to three of its cells.", "known_error": "In our tests, mostly on vacancies, H and main-group guests in oxides and nitrides, a site's thermodynamic level in HSE06 moved by 0.05 eV in VASP at the same structures (root mean square), by 0.2 in a cell four times as large, and by 0.2 with 60% more starts, which moved a mean of six sites by 0.1. Most hardly moved, and a few by 1 eV or more. Those starts moved HSE06's vertical levels by 0.4 eV, and formation energies in both HSE06 and r²SCAN by 0.2, apart from two sites in Si₃N₄. Where we compared them, HSE06's gaps of such cells lay from about 1.5 eV under measured ones (SiO₂ and AlN) to about 1 over (Nb₂O₅), so whether a level near an edge is in a real film's gap isn't settled.", "check_against_measurements": "In HSE06, eleven vertical levels in amorphous oxides were 0.9 eV from measured absorption, photoemission and detrapping energies (root mean square), which misses our bar of 0.6, though an absorption also has the attraction that these leave out. The error in a change was 1.2 eV, against 2.1 for predicting none. HSE06's thermodynamic levels in two silicate glasses failed against redox potentials in melts: under 80% of pairs were in order, and changes were worse than predicting none. A melt compensates each charge and these cells don't, and the errors follow the defect's charge, by about 1 eV for each unit.", "definitions": "A level is the Fermi level at which two relaxed charges are equal in energy, whatever barrier lies between them. A vertical level keeps the atoms of its first charge, and has no attraction between electron and hole. Each method's edges are its own highest filled and lowest empty levels of the same cell with nothing added. They can be tail states, and they and the film's own traps can lie on the miscoordinated atoms that a fast quench leaves. U is the level at which a charge gains an electron less that at which it loses one. A carrier counts as spread if under about half of it lies in a sphere of 15 atoms' volume. So small a cell can't hold a shallow, hydrogen-like state. A state with no unpaired electron is spin-restricted. Each method has its own state of each charge, which is the lowest that it found, except that one with a spread carrier has to be 0.7 eV lower to count. Charges that weren't tried can be lower, as the film itself can trap further carriers. A bond is any contact within 0.45 Å of the covalent radii's sum that no third atom bridges at over 80°.", "charges_tried": ["0", "−1", "−2"], "sites": 6, "levels": [{"charges": "0/−1", "above_valence_edge_in_hse06_ev": {"mean": 5.42, "standard_deviation": 0.22, "sites": 6}, "below_conduction_edge_in_hse06_ev": {"mean": -0.24, "standard_deviation": 0.2, "sites": 6}, "above_valence_edge_by_site_in_hse06_ev": [5.77, 5.27, 5.59, 5.35, 5.35, 5.17], "above_valence_edge_in_r2scan_ev": {"mean": 4.52, "standard_deviation": 0.25, "sites": 6}, "notes_on_hse06": ["At 5 of the 6 sites it lies above the conduction edge, so charge −1 is at best metastable."]}, {"charges": "−1/−2", "above_valence_edge_in_hse06_ev": {"mean": 5.07, "standard_deviation": 0.16, "sites": 6}, "below_conduction_edge_in_hse06_ev": {"mean": 0.1, "standard_deviation": 0.24, "sites": 6}, "above_valence_edge_by_site_in_hse06_ev": [5.17, 4.96, 5.05, 4.93, 4.97, 5.35], "above_valence_edge_in_r2scan_ev": {"mean": 4.28, "standard_deviation": 0.16, "sites": 6}, "notes_on_hse06": ["At 4 of the 6 sites neither charge is the lowest anywhere in the gap.", "At 1 of the 6 sites it lies above the conduction edge, so charge −2 is at best metastable."]}, {"charges": "0/−2", "above_valence_edge_in_hse06_ev": {"mean": 5.24, "standard_deviation": 0.14, "sites": 6}, "below_conduction_edge_in_hse06_ev": {"mean": -0.07, "standard_deviation": 0.17, "sites": 6}, "above_valence_edge_by_site_in_hse06_ev": [5.47, 5.12, 5.32, 5.14, 5.16, 5.26], "above_valence_edge_in_r2scan_ev": {"mean": 4.4, "standard_deviation": 0.14, "sites": 6}, "notes_on_hse06": ["At 5 of the 6 sites it lies above the conduction edge, so charge −2 is at best metastable."]}], "vertical_levels": [{"from_charge": "−1", "to_charge": "0", "above_valence_edge_in_hse06_ev": {"mean": 3.57, "standard_deviation": 0.24, "sites": 6}, "below_conduction_edge_in_hse06_ev": {"mean": 1.61, "standard_deviation": 0.34, "sites": 6}, "above_valence_edge_by_site_in_hse06_ev": [3.71, 3.12, 3.74, 3.5, 3.6, 3.75]}, {"from_charge": "−1", "to_charge": "−2", "above_valence_edge_in_hse06_ev": {"mean": 6.37, "standard_deviation": 0.13, "sites": 2}, "below_conduction_edge_in_hse06_ev": {"mean": -1.13, "standard_deviation": 0.02, "sites": 2}, "above_valence_edge_by_site_in_hse06_ev": [null, 6.46, null, null, 6.29, null], "notes_on_hse06": ["At 4 of the 6 sites there is no value, as a carrier lay away from the defect, the orbital nearest the gap wasn't the defect's, the changed state wasn't found on it, or a calculation failed. The mean leaves such sites out.", "At 2 of the 6 sites it lies within the conduction band."]}, {"from_charge": "−2", "to_charge": "−1", "above_valence_edge_in_hse06_ev": {"mean": 2.86, "standard_deviation": 0.41, "sites": 6}, "below_conduction_edge_in_hse06_ev": {"mean": 2.32, "standard_deviation": 0.53, "sites": 6}, "above_valence_edge_by_site_in_hse06_ev": [2.29, 2.52, 3.24, 2.74, 3.08, 3.29]}], "u_by_charge_in_hse06_ev": {"−1": {"mean": -0.34, "standard_deviation": 0.28, "sites": 6}}, "states_in_hse06": [{"charge": "0", "sites_where_it_is_the_lowest_of_the_charges_tried_somewhere_in_the_gap": 6, "sites_by_unpaired_electrons": {"0": 6}}, {"charge": "−1", "sites_by_where_its_carriers_lie": {"bound": 6}, "sites_where_it_is_the_lowest_of_the_charges_tried_somewhere_in_the_gap": 0, "sites_by_unpaired_electrons": {"1": 6}, "sites_by_element_with_most_spin": {"Al": 5, "Mg": 1}}, {"charge": "−2", "sites_by_where_its_carriers_lie": {"bound": 6}, "sites_where_it_is_the_lowest_of_the_charges_tried_somewhere_in_the_gap": 1, "sites_by_unpaired_electrons": {"0": 6}}], "film": {"cells": 6, "atoms_in_a_cell": {"Al": 30, "Mg": 15, "O": 60}, "atoms_of_all_its_cells_by_number_of_bonds_in_r2scan": {"Al": {"4": 115, "5": 57, "6": 8}, "Mg": {"4": 20, "5": 57, "6": 13}, "O": {"2": 4, "3": 202, "4": 148, "5": 6}}, "density_in_r2scan_rvv10_g_per_cm3": 3.08, "static_dielectric_constant_in_r2scan": 8.49, "electronic_dielectric_constant_in_r2scan": 2.8, "gap_in_hse06_ev": 5.17, "gap_in_r2scan_ev": 4.1}, "run_times": ["a batch of r²SCAN relaxations in our DFT code, 76 runs (105 atoms): 10 to 1,700 s each on 16 vCPUs (AMD EPYC, Intel Xeon).", "a batch of r²SCAN single points in our DFT code, 6 runs (105 atoms): 8 to 11 s each on 16 vCPUs (AMD EPYC).", "a batch of HSE06 relaxations in our DFT code, 24 runs (105 atoms): 53 to 1,255 s each on 16 vCPUs (AMD EPYC).", "a batch of HSE06 single points in our DFT code, 12 runs (105 atoms): 19 to 237 s each on 16 vCPUs (AMD EPYC)."]}